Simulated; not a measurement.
{"formula": "NaCuF2", "space_group": "R-3m", "property": "band gap", "method": {"name": "HSE06, without phonons or spin–orbit coupling, but for the values that name the coupling", "program": "dft", "known_error": "In our tests on 80 compounds of Cu or Ag, HSE06 missed the measured gap by 0.35 eV on average, and was usually too narrow."}, "notes": ["HSE06's band edges were sought on its k-mesh, at points where the ground state's bands lie at or near their edges, and where its own levels pointed to a narrower gap. So a place that symmetry doesn't fix is usually taken from those bands, and is only rough.", "Coordinates of k are in the reciprocal axes of the conventional cell."], "structure": {"cell": {"a": 3.249, "c": 18.208}, "sites": [["Na", "3a", 0, 0, 0], ["Cu", "3b", 0, 0, 0.5], ["F", "6c", 0, 0, 0.4007]], "relaxed_in": "r²SCAN", "starting_structure": "a calculated one from the Alexandria database"}, "values": {"band_gap_eV": 3.59, "gap_type": "indirect", "valence_top_at": "near k = (0.32, 0.35, 0.31)", "conduction_bottom_at": "Γ", "least_direct_gap_eV": 4.96, "least_direct_gap_at": "Γ", "band_gap_with_spin_orbit_eV": 3.58}, "ground_state": {"method": "r²SCAN", "program": "dft", "energy_above_hull_meV_per_atom": 100, "band_gap_eV": 2.25, "magnetic_order": "none"}, "notes_on_the_results": {"notes": ["The gap with spin–orbit coupling is HSE06's, less the 0.01 eV that the coupling takes from the gap in r²SCAN on this structure."]}, "run_times": {"this_property": ["HSE06 single point with band energies (4 atoms, 196 k-points, bands at 3 k-points): 12 s on 16 vCPUs (Intel Xeon).", "r²SCAN+SOC single point with band energies (4 atoms, 196 k-points, with a search for the band edges over many further k-points): 13 s on 4 vCPUs (Intel Xeon).", "Together these used 4.1 vCPU-minutes.", "Of these, the runs added for a study of the band edges with spin–orbit coupling (methods run: r²SCAN+SOC) used 52 vCPU-seconds.", "A calculation may also rest on runs that weren't added for it."]}}